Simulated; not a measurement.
{"formula": "AgMnI4", "space_group": "I-4", "property": "band gap", "method": {"name": "HSE06, without phonons or spin–orbit coupling", "program": "dft", "known_error": "In our tests HSE06 and r²SCAN disagreed on which magnets are half-metals, as on Co₂MnSi and Co₂FeSi, and we have no test of one spin's gap against measurement."}, "notes": ["HSE06 exaggerates a metal's splitting of the spins, and can make a half-metal of one that really has no such gap, or no moments.", "The calculation keeps the crystal's symmetry, so it could miss a gap that needs orbitals or charges to order, or atoms to pair.", "The remaining notes are on the crystal's structure and ground state.", "r²SCAN+U+rVV10 can choose the wrong magnetic order, or give one to a crystal that really has none."], "caution": "The crystal's structure or ground state is in some doubt; see the notes after the results.", "values": {"band_gap_eV": 0.0, "gap_of_one_spin_eV": 4.09, "sizes_of_the_largest_moments_within_atomic_spheres_μB": {"Mn": 4.43, "I": 0.11}}, "structure": {"cell": {"a": 6.144, "c": 11.591}, "sites": [["Ag", "2a", 0, 0, 0], ["Mn", "2c", 0, 0.5, 0.25], ["I", "8g", 0.2401, 0.2179, 0.3729]], "relaxed_in": "r²SCAN+U+rVV10 (U = 1.7 eV on Mn)", "starting_structure": "a calculated one from the Alexandria database"}, "ground_state": {"method": "r²SCAN+U+rVV10", "program": "dft", "energy_above_hull_meV_per_atom": 104, "band_gap_eV": 0.0, "band_gap_with_spin_orbit_eV": 0.0, "magnetic_order": "ferromagnetic"}, "notes_on_the_results": {"notes": ["It is a half-metal in HSE06: the minority spin has a gap of 4.09 eV, with the Fermi level about 0.4 eV above the gap's lower edge.", "In r²SCAN+U+rVV10 it is a half-metal too.", "The remaining notes are on the crystal's structure and ground state.", "The Mn ions lie on a symmetry axis and, by a rough count from the net moment, may have their d level partly filled. Uniform strains that split it led to no clearly lower state, but no run started from a Jahn–Teller distortion that alternates from ion to ion. So r²SCAN+U+rVV10 could have missed a gap that needs such a distortion, or an order of the orbitals or charges.", "The crystal comes out as a metal with its U, which suits insulators: a U favours moments, and an order of charges or orbitals that would open a gap can be missed."]}, "run_times": {"this_property": ["HSE06 single point with band energies, 2 runs (6 atoms, 75 k-points, bands at 10 k-points, spin-polarised): 81 to 96 s each on 16 vCPUs (Intel Xeon).", "PBEsol+U single point, 2 runs (6 atoms, 16 k-points, spin-polarised): 4 to 11 s each on 4 vCPUs.", "PBEsol+U search for the lowest filling of the orbitals (6 atoms, 16 k-points, spin-polarised, light settings): 4 s on 4 vCPUs (AMD EPYC).", "Together these used 48 vCPU-minutes."]}}